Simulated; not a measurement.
{"formula": "AgCuAl2O4", "space_group": "P-6m2", "property": "point defect", "of": {"defect": "Er on Ag's site"}, "method": {"name": "DD-RSH-CAM supercell at one k-point, with the atoms held where r²SCAN left them after a search in PBEsol, and corrected for its size, with the 4f electrons of Er held in the core, as many as Er³⁺ has", "program": "VASP 6.6.1, with our DFT code for the band gap and the permittivities, and pydefect 0.10.1 for the correction", "known_error": "This sort of defect wasn't checked systematically, but donors' levels deeper than 0.1 eV were 0.4 eV from measured ones on average, and anion vacancies' 0.2 eV; any level at which the 4f shell of Er gains or loses an electron is missing, and so is any charge that needs one."}, "notes": ["Charges from +2 to 0 were calculated, in a supercell of 96 atoms whose images lie 9.9 Å apart. There, at one mean-value k-point, away from Γ, VASP relaxed seven defect structures with PBEsol, and then, with r²SCAN, the best at each charge that the defect held. A relaxation stops, often at its first step in the second functional, once it is predicted to gain under 4 meV more in the first or 8 meV in the second, and that gain is counted. One that runs out of steps may have up to 50 meV left. The size correction (after Kumagai and Oba) uses a static permittivity of 7.4 to 10.7 by axis.", "The remaining notes are on the crystal's structure and ground state.", "r²SCAN binds monovalent Cu in oxides too weakly against divalent Cu and the metal, by about 0.1 eV for each Cu atom in our test against measurement. So it makes Cu₂O unstable against CuO and Cu, though the real one is stable.", "r²SCAN puts Cu's and Ag's filled d levels too high, so such a compound's gap is typically 0.8 to 1.5 eV too narrow, and can close."], "caution": "Some of these results are doubtful; see the notes after them.", "values": {"stable_charges": null, "transition_levels": null}, "structure": {"cell": {"a": 2.864, "c": 11.775}, "sites": [["Ag", "1a", 0, 0, 0], ["Cu", "1d", "1/3", "2/3", 0.5], ["Al", "2i", "2/3", "1/3", 0.2606], ["O", "2g", 0, 0, 0.1794], ["O", "2h", "1/3", "2/3", 0.3421]], "relaxed_in": "r²SCAN", "starting_structure": "a calculated one from the Open Quantum Materials Database"}, "ground_state": {"method": "r²SCAN", "program": "our DFT code", "energy_above_hull_meV_per_atom": 27, "magnetic_order": "none"}, "notes_on_the_results": {"notes": ["VASP then ran DD-RSH-CAM on three of the defect's structures and on the perfect cell, with the atoms held. Those are the states that were stable in r²SCAN or might become so, and the hybrid hasn't tested any other charge. The valence-band top is the perfect cell's highest level, moved by r²SCAN's step from its k-point to the true top, and the gap of 3.1 eV is DD-RSH-CAM's by our DFT code. DD-RSH-CAM's share of exact exchange falls from 100% at short range to 19% at long range, which is the inverse of the crystal's electronic permittivity, and is half way between at 0.3 Å. In our tests DD-RSH-CAM gives Cu₂O its measured gap, but makes those of CuCl, CuBr and CuI 0.5 to 0.8 eV too wide.", "Its levels in DD-RSH-CAM aren't settled, since not every run finished soundly.", "Counting from the valence-band top, the study from r²SCAN's energies, in HSE06's gap of 2.3 eV, has (+2/+1) at 1.10 eV; (+1/0) at 1.60 eV. That puts (+2/+1) 1.24 eV and (+1/0) 0.74 eV below HSE06's conduction-band bottom.", "These further numbers aren't settled. By DD-RSH-CAM's own states, at +2 and +1, (+2/+1) lies 1.39 eV above the valence-band top."]}, "run_times": {"this_property": ["Our DFT code, r²SCAN DFPT permittivity and Born charges with their ground state (8 atoms, 300 k-points, further k-points of its own for the field's response): 16 s on 4 vCPUs (AMD EPYC).", "Our DFT code, RPA@r²SCAN dielectric matrix at one q-point with its ground state (8 atoms, 9 k-points, 751 empty bands, 150 eV screening cutoff): 13 s on 4 vCPUs (AMD EPYC).", "Our DFT code, DD-RSH-CAM single point (8 atoms, 300 k-points): 30 s on 16 vCPUs (AMD EPYC).", "Our DFT code, DD-RSH-CAM's screened stand-in single point with band energies (8 atoms, 300 k-points, bands at 4 k-points): 66 s on 16 vCPUs (AMD EPYC).", "Our DFT code, r²SCAN single point (8 atoms, 128 k-points): 7 s on 4 vCPUs (AMD EPYC).", "Our DFT code, HSE06 single point with band energies (8 atoms, 300 k-points, bands at 4 k-points): 55 s on 16 vCPUs (AMD EPYC).", "Our DFT code, r²SCAN single point with band energies (8 atoms, 300 k-points, bands at 4 k-points): 6 s on 4 vCPUs (AMD EPYC).", "Our DFT code, r²SCAN DFPT Γ-point phonons, permittivity and Born charges with their ground state (8 atoms, 300 k-points, further k-points of its own for the field's response): 18 s on 16 vCPUs (AMD EPYC).", "pydefect, finite-size charge corrections, 7 runs: 2 to 3 s each on 4 vCPUs (AMD EPYC), summing to 19 s.", "Its runs, timed or not, include those on the perfect crystal, and the semilocal search for the defect's structures."]}}